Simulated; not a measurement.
{"layers_of": "tmeda", "formula": "C6H16N2", "series": "Only the coverage changes.", "abbreviations": {"tmeda": "tetramethylethylenediamine, C6H16N2"}, "face": "NiSi(111)", "about": "Part of a network of reactions for the thermal atomic layer deposition of NiSi on itself. The slab was cut from the crystal at rev-vdW-DF2's lattice (a = 5.156, b = 3.364, c = 5.600 Å), and is 8.2 Å thick, with its lowest 57% of atoms held and Ni and Si outermost. In rev-vdW-DF2 it had the lowest surface energy, by only 1 to 3%, of 39 endings of 9 low-index faces that aren't polar, each in its smallest cell, at chemical potentials midway between those of the film's equilibria with its two neighbouring solids. In rev-vdW-DF2's tests of this slab with Cl, CO and an adatom, a finer k-mesh than the energies' moved an energy of adsorption by up to 0.01 eV (0.8%), a wider cell (where the site was the same) by 0.009 eV (0.7%), and more held layers by 0.03 eV (2.3%), where the percentages are of those energies' mean size.", "method": "Plane-wave PAW DFT in our DFT code. rev-vdW-DF2 made the structures and vibrations, from starts that learned potentials proposed, and r²SCAN+rVV10, optB88-vdW and RPBE are single points on those structures. optB88-vdW is close kin to rev-vdW-DF2, so their agreement shows little. RPBE has no dispersion, so it binds large fragments too weakly, to the slab and to each other. A star marks what is adsorbed. Energies are electronic, with no zero-point energy unless they say so. PET-MAD ran with D3 dispersion. The slab is Ni56Si64, with its lowest 68 atoms held, in a cell of 1.54 nm² by 27.5 Å, with a dipole correction. Its k-mesh is 2×2 shifted for structures and 3×3 shifted for energies, which are extrapolated from a Gaussian smearing of 0.2 eV. Each energy had a search for lower electronic states. rev-vdW-DF2's also tested for a magnet, and the other methods have spin only where it found one. Each layer is the lowest that was found with every copy whole and touching the slab, and with no atom of the slab over about 1.8 Å from its site. It has to repeat with the cell, so an order that doesn't fit is missed. Copies may not come within bonding distance, of about 1.25 single bonds, except by metal, Si or B atoms, or as bare P. Nothing here tests a layer against breaking up, or against a compound of the film. The cell holds only a few copies, and some counts can't pack evenly in it. So where the binding jumps, and by how much, depends on the cell as well as on the ligand. ", "known_errors": ["Against 9 binding energies of H, O and small molecules on Ru, Rh and Ir, derived from measurements, the mean absolute error was 0.33 eV (29% of the mean size) in rev-vdW-DF2, 0.49 (43%) in r²SCAN+rVV10, 0.33 (29%) in optB88-vdW and 0.29 (25%) in RPBE. In rev-vdW-DF2, all of them were too strong. RPBE's error is mostly that of NH₃ and two alkanes, which it binds too weakly or not at all. In rev-vdW-DF2, 7 differences between them of over 0.2 eV (0.61 on average) were 25% off, and 100% had the right sign. So rev-vdW-DF2 missed our pass mark (0.2 eV and 25%, with differences under 50% off and 85% right in sign). Trends between faces are barely tested. No measured case had a halogen, a precursor or a large ligand, or was on Mo or a compound.", "Against the 7 densest layers seen in vacuum on Ru and Rh, the mean absolute error was 0.10 of a layer (17% of the mean size) in rev-vdW-DF2, 0.14 (23%) in r²SCAN+rVV10, 0.10 (17%) in optB88-vdW and 0.08 (14%) in RPBE. Ours end where one more molecule binds by under 30 kT, partly at assumed temperatures, and Cl's and Br's were 56% and 31% too dense in rev-vdW-DF2, though slow sticking may limit the measured ones. Against 2 measured falls of binding with coverage on Ru, the mean absolute error was 0.18 eV (41% of the mean size) in rev-vdW-DF2, 0.15 (34%) in r²SCAN+rVV10, 0.18 (40%) in optB88-vdW and 0.07 (16%) in RPBE. So rev-vdW-DF2 met our pass mark (20% in the layers, and 0.2 eV and 50% in the falls). No measured case was of a large ligand, or on Mo or a compound.", "For 42 random fragments and faces, a search twice as long from another seed differed by 0.010 eV a copy on average over 216 counts (4% of their mean change with coverage), and 0.24 at worst, where no atom of the slab had moved by over 0.8 Å. Where one had, it was 0.037 eV a copy on average over 69 counts (11% of their mean change with coverage), and 0.23 at worst.", "In 54 random cases with no spin in the narrower cells, VASP's r²SCAN+rVV10 gave the changes in a copy's mean energy with coverage within 0.011 eV of this program's on average (2.4% of their mean size), and 0.05 eV at worst."], "search": "At each count the learned potential PET-MAD began 64 to 96 relaxations, of ordered and random arrangements and of changes to the lowest. Another learned potential also ranked the lowest, with short anneals. DFT relaxed up to 5 of each count, and a lower one may exist.", "reaction": "tmeda(g) → tmeda*", "how_to_read": "A further copy's energy is the mean for those added since the row before. Structures have z from the clean slab's highest atom, and leave out H. Distances between copies leave out H.", "clean_face_in_rev-vdW-DF2": {"sides_Å": [[12.78, 0.0], [-2.39, 12.08]], "repeats_of_its_smallest_cell": 4, "work_function_eV": 4.92, "highest_atoms_Å": "Ni 0.69 3.91 -1.69; Ni 6.48 6.93 -1.69; Ni -0.51 9.95 -1.69; Ni 7.68 0.89 -1.69; Ni 2.95 5.35 -1.38; Ni 8.74 8.37 -1.38; Ni 1.75 11.39 -1.38; Ni 9.93 2.33 -1.38; Si 2.22 7.40 -0.60; Si 8.01 10.42 -0.60; Si 3.42 1.36 -0.60; Si 9.21 4.38 -0.60; Ni 4.51 3.48 -0.51; Ni 10.30 6.50 -0.51; Ni 3.31 9.52 -0.51; Ni 11.50 0.46 -0.51; Si -0.56 5.36 -0.29; Si 5.24 8.38 -0.29; Si -1.75 11.40 -0.29; Si 6.43 2.34 -0.29; Si 4.90 5.86 -0.21; Si 10.69 8.88 -0.21; Si 3.70 11.90 -0.21; Si 11.89 2.84 -0.21; Ni 1.05 1.61 -0.25; Ni 6.84 4.63 -0.25; Ni -0.15 7.65 -0.25; Ni 5.65 10.67 -0.25; Si 2.29 3.52 0.00; Si 8.08 6.54 0.00; Si 1.09 9.56 0.00; Si 9.28 0.50 0.00"}, "layers": [{"copies": 1, "per_nm²": 0.6, "each_further_copy_eV": {"rev-vdW-DF2": -1.8, "r²SCAN+rVV10": -2.07, "optB88-vdW": -1.85, "RPBE": 0.02, "range": "2.09 eV, 146% of their mean size (0.27 eV without RPBE)", "signs": "too near zero to tell"}, "in_rev-vdW-DF2": {"copies_by_their_bonds": {"N to 1 Si (×2)": 1}, "bonds_to_the_slab_Å": {"N–Si": "2.10 to 2.23"}, "mean_bader_charge_e": -0.01, "work_function_eV": 3.37, "largest_move_of_a_slab_atom_Å": 0.19, "structure_Å": "C 10.58 0.17 2.58; N 9.33 0.81 2.07; C 9.37 2.25 2.45; C 8.19 0.08 2.70; C 6.83 0.79 2.66; N 5.72 -0.03 2.11; C 4.45 0.69 2.40; C 5.65 -1.36 2.75"}}, {"copies": 2, "per_nm²": 1.3, "each_further_copy_eV": {"rev-vdW-DF2": -1.36, "r²SCAN+rVV10": -1.53, "optB88-vdW": -1.48, "RPBE": 0.58, "range": "2.11 eV, 171% of their mean size (0.17 eV without RPBE)", "signs": "differ, but only by RPBE's"}, "mean_of_all_copies_eV": {"rev-vdW-DF2": -1.58, "r²SCAN+rVV10": -1.8, "optB88-vdW": -1.66, "RPBE": 0.3}, "in_rev-vdW-DF2": {"copies_by_their_bonds": {"N to 1 Si": 2}, "bonds_to_the_slab_Å": {"N–Si": "2.15"}, "to_the_nearest_other_copy_Å": "3.97", "mean_bader_charge_e": -0.04, "work_function_eV": 2.56, "largest_move_of_a_slab_atom_Å": 0.14, "structure_Å": "C 10.58 0.20 2.61; N 9.33 0.84 2.11; C 9.37 2.28 2.48; C 8.19 0.10 2.73; C 6.84 0.83 2.73; N 5.71 0.01 2.23; C 4.46 0.73 2.48; C 5.65 -1.32 2.86; C 9.38 6.24 2.61; N 8.13 6.88 2.11; C 8.17 8.32 2.49; C 6.99 6.14 2.73; C 5.64 6.87 2.73; N 4.52 6.05 2.23; C 3.26 6.77 2.48; C 4.45 4.72 2.86"}}, {"copies": 3, "per_nm²": 1.9, "each_further_copy_eV": {"rev-vdW-DF2": -0.82, "r²SCAN+rVV10": -0.99, "optB88-vdW": -1.06, "RPBE": -0.03, "range": "1.03 eV, 142% of their mean size (0.24 eV without RPBE)", "signs": "too near zero to tell"}, "mean_of_all_copies_eV": {"rev-vdW-DF2": -1.33, "r²SCAN+rVV10": -1.53, "optB88-vdW": -1.46, "RPBE": 0.19}, "in_rev-vdW-DF2": {"copies_by_their_bonds": {"N to 1 Si": 3}, "bonds_to_the_slab_Å": {"N–Si": "2.11 to 2.15"}, "to_the_nearest_other_copy_Å": "3.34 to 3.49", "mean_bader_charge_e": -0.06, "work_function_eV": 2.54, "largest_move_of_a_slab_atom_Å": 0.08, "structure_Å": "C 9.14 8.76 3.42; N 8.94 10.17 3.73; C 8.70 10.34 5.15; C 7.85 10.72 2.92; C 7.99 12.24 2.81; N 6.85 12.96 2.13; C 5.55 12.57 2.72; C 7.05 14.41 2.36; C 1.24 7.05 5.60; N 1.04 6.51 4.26; C -0.27 5.89 4.15; C 2.13 5.61 3.90; C 2.14 5.26 2.40; N 2.29 3.81 2.08; C 3.59 3.30 2.61; C 1.17 3.02 2.64; C 2.29 -2.88 2.65; N 3.49 -2.22 2.08; C 4.72 -2.89 2.60; C 3.51 -0.77 2.42; C 3.66 -0.44 3.92; N 2.70 0.57 4.38; C 3.12 1.14 5.65; C 1.36 0.03 4.47"}}, {"copies": 4, "per_nm²": 2.6, "each_further_copy_eV": {"rev-vdW-DF2": -1.0, "r²SCAN+rVV10": -1.13, "optB88-vdW": -1.15, "RPBE": 0.15, "range": "1.30 eV, 152% of their mean size (0.15 eV without RPBE)", "signs": "differ, but only by RPBE's"}, "mean_of_all_copies_eV": {"rev-vdW-DF2": -1.25, "r²SCAN+rVV10": -1.43, "optB88-vdW": -1.39, "RPBE": 0.18}, "in_rev-vdW-DF2": {"copies_by_their_bonds": {"N to 1 Si": 4}, "bonds_to_the_slab_Å": {"N–Si": "2.14 to 2.18"}, "to_the_nearest_other_copy_Å": "3.48 to 3.72", "mean_bader_charge_e": -0.06, "work_function_eV": 2.04, "largest_move_of_a_slab_atom_Å": 0.1, "structure_Å": "C 3.48 3.17 2.68; N 2.27 3.83 2.12; C 2.31 5.28 2.42; C 1.02 3.21 2.65; C 0.91 3.07 4.17; N -0.49 2.88 4.54; C -1.21 4.14 4.58; C -0.65 2.14 5.78; C 8.20 5.54 2.78; N 8.12 6.88 2.15; C 9.28 7.68 2.57; C 6.84 7.58 2.45; C 6.59 8.06 3.88; N 6.39 7.02 4.89; C 6.31 7.62 6.22; C 5.22 6.21 4.62; C 10.39 0.13 2.72; N 9.24 0.85 2.10; C 9.41 2.30 2.34; C 7.94 0.36 2.67; C 7.45 1.00 3.96; N 8.31 0.88 5.13; C 8.37 -0.49 5.62; C 7.87 1.78 6.19; C 2.23 9.18 2.69; N 1.08 9.94 2.12; C 1.27 11.38 2.40; C -0.23 9.45 2.66; C -0.58 9.79 4.10; N 0.24 9.17 5.14; C 0.09 7.72 5.16; C -0.07 9.74 6.44"}}], "denser_layers": "With 5 copies PET-MAD's relaxations left no such layer: a copy rose out of contact with the slab (20 starts); two copies came within bonding distance (12 starts). DFT didn't try that count. So the last row is where the search ended, and a real layer may saturate before or after it.", "whether_the_methods_agree_on_further_copies": {"margin_eV": 0.05, "on_each_member's_sign": {"agree": 0, "disagree": 2, "too_close_to_tell": 2}, "on_each_pair's_order": {"agree": 2, "disagree": 3, "too_close_to_tell": 1}}, "run_times": ["a search for a fragment's layers with the learned potential PET-MAD (264 atoms): 4,703 s on 16 vCPUs (AMD EPYC).", "anneals by molecular dynamics, and relaxations with a learned potential, and not DFT, 4 runs (144 to 216 atoms): 42 to 117 s each on one shared H100.", "relaxations with a learned potential, and not DFT, 4 runs (144 to 216 atoms): 2 s each on one shared H100.", "rev-vdW-DF2 relaxation of a slab in our DFT code, 17 runs (120 to 216 atoms): 55 to 694 s each on 16 vCPUs (AMD EPYC).", "rev-vdW-DF2 single point on a slab in our DFT code, with a search for lower electronic states, 5 runs (120 to 192 atoms): 36 to 964 s each on 16 vCPUs (AMD EPYC).", "r²SCAN+rVV10 single point on a slab in our DFT code, with a search for lower electronic states, 4 runs (120 to 192 atoms): 214 to 430 s each on 16 vCPUs (AMD EPYC).", "optB88-vdW single point on a slab in our DFT code, with a search for lower electronic states, 4 runs (120 to 192 atoms): 69 to 177 s each on 16 vCPUs (AMD EPYC).", "RPBE single point on a slab in our DFT code, with a search for lower electronic states, 4 runs (120 to 192 atoms): 54 to 127 s each on 16 vCPUs (AMD EPYC).", "rev-vdW-DF2 single point on a slab in our DFT code, with a search for lower electronic states (216 atoms): 469 s on 32 vCPUs (AMD EPYC).", "r²SCAN+rVV10 single point on a slab in our DFT code, with a search for lower electronic states (216 atoms): 220 s on 32 vCPUs (AMD EPYC).", "optB88-vdW single point on a slab in our DFT code, with a search for lower electronic states (216 atoms): 82 s on 32 vCPUs (AMD EPYC).", "RPBE single point on a slab in our DFT code, with a search for lower electronic states (216 atoms): 84 s on 32 vCPUs (AMD EPYC)."]}